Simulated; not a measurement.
{"formula": "Bi6MgO8(SO4)2", "space_group": "C2", "property": "surface energy and band edges", "of": {"face": "(1 0 0)", "termination": "O, with O at 1.07 Å beneath it as cut"}, "method": {"name": "r²SCAN on a slab, with HSE06 for the band edges that are marked so", "program": "dft", "known_error": "In our tests on ten faces, ionisation energies were on average 0.4 eV off in HSE06 and 0.8 in r²SCAN, and up to 1.1 and 1.7 too low (MgO), and seven faces' affinities 0.3 and 0.4 eV off on average, and up to 0.9 and 1.2; the surface energy is untested."}, "notes": ["The band edges are the crystal's own, and leave out the face's states in the gap.", "The cut isn't flat, but goes round some atoms.", "The slab is bare and stoichiometric. A learned potential (PET-OMat) chose its cut and starting positions, from which r²SCAN relaxed it, with its middle held. A reconstruction may have been missed.", "The remaining notes are on the crystal's structure and ground state.", "With spin–orbit coupling a gap in r²SCAN is usually too narrow, so it needn't be nearer the real one than the gap without."], "caution": "Some of these results are doubtful; see the notes after them.", "values": {"surface_energy_J_per_m2": 0.48, "ionisation_energy_eV": 6.02, "electron_affinity_eV": 2.45, "ionisation_energy_hse06_eV": 6.53, "electron_affinity_hse06_eV": 2.22, "gap_at_face_eV": 2.97, "empty_surface_states_below_conduction_bottom_eV": 0.6, "tensile_surface_stress_averaged_over_directions_N_per_m": 1.0, "outer_atoms_move_out_from_slab_middle_A": {"O": -0.13}}, "structure": {"cell": {"a": 15.561, "b": 5.543, "c": 11.347, "beta": 131.86}, "sites": [["Bi", "4c", 0.0221, 0, 0.6946], ["Bi", "4c", 0.1535, 0.5054, 0.6458], ["Bi", "4c", 0.1607, 0.5785, 0.9906], ["Mg", "2a", 0, 0.9903, 0], ["S", "4c", 0.142, 0.4675, 0.2733], ["O", "2b", 0, 0.2777, 0.5], ["O", "2b", 0, 0.756, 0.5], ["O", "4c", 0.0695, 0.4964, 0.3143], ["O", "4c", 0.0929, 0.931, 0.9435], ["O", "4c", 0.1062, 0.244, 0.1775], ["O", "4c", 0.1194, 0.6778, 0.1726], ["O", "4c", 0.1621, 0.7285, 0.8111], ["O", "4c", 0.1729, 0.2338, 0.8141], ["O", "4c", 0.2348, 0.9549, 0.5868]], "relaxed_in": "r²SCAN", "starting_structure": "a guess, made by putting other elements into another crystal's structure, and relaxing or resizing it with learned potentials", "slab": {"atoms": 75, "thickness_A": 17.4, "surface_cell": {"a": 5.54, "b": 11.35, "gamma": 90.0}}}, "ground_state": {"method": "r²SCAN", "program": "dft", "energy_above_hull_meV_per_atom": 0, "magnetic_order": "none"}, "notes_on_the_results": {"notes": ["The surface stress isn't converged with thickness: a thinner slab gives 0.8 N/m.", "The cut breaks 3.2 Bi–O (2.17 Å) bonds per nm², besides 9.5 Bi–O (2.85 to 3.06 Å) contacts, for the two new faces together.", "The values leave out spin–orbit coupling, which takes the crystal's gap from 3.56 to 3.24 eV, and can move both band edges.", "The remaining notes are on the crystal's structure and ground state.", "Without spin–orbit coupling, a wide gap in r²SCAN of an oxide of Bi is typically within about 10% of the measured edge of absorption."]}, "run_times": {"this_property": ["The learned potential PET-OMat, first guess at the structure, which DFT may not use (25 atoms): 13 s on 4 vCPUs (AMD EPYC).", "The learned potential PET-OMat, screening and relaxations of candidate slabs, 4 runs: from 3.0 min (at most 128 atoms, 1 face) to 14 min (at most 128 atoms, 15 faces) on 16 vCPUs (AMD EPYC), summing to 27 min.", "r²SCAN relaxation in a fixed cell, 5 runs (6 k-points, cell with vacuum): from 4.3 min (50 atoms, 10 steps) to 13 min (75 atoms, 11 steps) on 16 vCPUs, summing to 41 min.", "r²SCAN single point, 8 runs (cell with vacuum): from 26 s (50 atoms, 6 k-points) to 2.4 min (75 atoms, 12 k-points) on 16 vCPUs, summing to 9.1 min.", "r²SCAN single point, 3 runs (25 atoms): from 33 s (36 k-points) to 37 s (40 k-points) on 4 vCPUs (Intel Xeon), summing to 1.8 min.", "r²SCAN single point with band energies, 2 runs (75 atoms, cell with vacuum): 5.6 min (8 k-points, bands at 18 k-points) and 10 min (12 k-points, bands at 29 k-points) on 16 vCPUs (Intel Xeon).", "r²SCAN single point with band energies (25 atoms, 24 k-points, bands at 1 k-point): 28 s on 4 vCPUs (Intel Xeon).", "HSE06 single point with band energies (25 atoms, 24 k-points, bands at 1 k-point): 2.9 min on 16 vCPUs (AMD EPYC).", "HSE06 single point, 2 runs (50 atoms, 6 k-points, cell with vacuum): 10 to 28 min each on 16 vCPUs (AMD EPYC).", "Together these used 36 vCPU-hours.", "These runs were for 3 cuts of its faces together."]}}